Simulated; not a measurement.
{"film": "amorphous In–Ga–Zn oxide (In:Ga:Zn = 1:3:2)", "defect": "an oxygen vacancy", "method": "Plane-wave PAW DFT in VASP 6.6.1, with the potentials In_d, Ga_d_GW, Zn, O and H, at 450 eV, in a periodic amorphous cell of about 72 metal atoms, made self-consistent at the one k-point (¼, ¼, ¼). Each run begins with a rough one in PBEsol, which in a charged cell gives a BRMIX warning, as it starts from neutral atoms. Every run is a single point at a structure that r²SCAN relaxed in our DFT code, in a cell that a learned potential had quenched. A defect's structure is a minimum from a search about one site. It needn't be the lowest there, nor its charge the stable one. The cell has one defect for about 100 O, and a uniform background cancels any charge. Its O are matched to the perfect film's by the least movement, which also names any vacant site, and a distance from the defect is from the nearest of that site and its H. r²SCAN and LAK are meta-GGAs, and HSE06 is a screened hybrid. A quadrupole coupling, as NMR sees it, is C_Q = eQV_zz/h, where V_zz is the largest principal value in size of the electric field gradient at the nucleus, with the atoms at rest and no spin. η is that tensor's asymmetry, from 0 to 1, and near 1 the sign of C_Q means little. Q is 2.85783 for ²H, −25.58 for ¹⁷O, 772 for ¹¹⁵In, 107 for ⁷¹Ga and 122 for ⁶⁷Zn, in mb (Pyykkö, Mol. Phys. 116, 1328, 2018), the last good to 8%. The cores are frozen, so their polarisation is left out. The atoms described are any H, any hydroxyl's O, the nearest metal to any H on metal and, where electrons are trapped, the nearby metal or pair of metals whose spheres gain most s electrons in r²SCAN. Beside an H, those must also match the metals that hold the electrons in our DFT code. If that leaves no O or no metal, the most changed one is added, which is that within 4 Å whose 1s level the defect moves most, up or down. In, Ga and Zn count as bonded to O within 2.65, 2.35 and 2.5 Å, and to H within 2.45, 2.2 and 2.25, and H to O within 1.3.", "film's_making": "The film is modelled by 8 cubic, periodic and stoichiometric cells of 168 atoms, with no surface and no hydrogen of their own. A learned potential cooled each from a melt, at 10 K/ps from 1,900 to 700 K, at no pressure. r²SCAN relaxed the cells to zero pressure, though a cube keeps a shear stress of about 1 GPa, and aged them: it put a vacancy (neutral, and +2) or a proton at each O, or a hydride beside each metal atom, relaxed, undid that and relaxed again, and kept any form that was over 0.04 eV lower with no O–O or metal–metal bond. A wider search can still find lower ones. A sputtered or ALD film isn't made so, and its structure may differ.", "known_errors": "Against PySCF's r²SCAN with all electrons in 11 small molecules, the gradients at In, Ga and Zn were on average 10 to 12% too small with the usual potentials, and 2 to 4% with semicore ones, which free the next s and p shells. With either they were about 4% too small at O, and 3% too large at H. In four cells of amorphous InGaZnO₄, semicore potentials raised In's by 10%, Ga's by 9% and Zn's by 4%. No value here is corrected for that. In five defects' cells with the usual potentials, a cutoff of 600 eV or four k-points moved an element's in r²SCAN by under 1% on average. No larger cell was tried, and no second code has repeated a film.", "lab_check": "Against seven measured couplings of Zn, Ga and O in crystalline oxides and hydroxides, r²SCAN's median miss was 20%, which misses our bar of 15%, LAK's 20% and HSE06's 18%. r²SCAN's were 20 to 26% too small at three Ga, 43% at the one Zn, and up to 17% too large at three O. With semicore potentials, which we tried afterwards, its median miss was 18%. We found none at In or H, or in a film.", "series": "Quadrupole couplings: oxygen vacancies in amorphous In–Ga–Zn oxide (In:Ga:Zn = 1:3:2)", "cell": {"name": "cell 5, site 165", "atoms_with_no_defect": "In12 Ga36 Zn24 O96", "side_Å": 12.89, "film's_density_g/cm³": 5.48}, "charge": "+2", "metals_about_the_vacant_site_in_the_perfect_film": "InGaZn", "atoms_within_4_Å_of_the_defect_or_described_below,_by_their_numbers_in_this_cell,_xyz_in_Å": "the vacant site: 0.00 0.00 0.00; Zn 71: 0.55 -1.10 2.07; O 152: 0.27 1.60 -2.23; O 100: -2.21 -1.40 -1.01; In 11: -1.35 2.54 0.56; O 117: -0.84 -2.34 1.69; O 111: 0.62 2.98 0.19; Ga 44: 1.56 0.50 -2.79; Ga 29: -1.80 -2.73 0.17; O 151: 2.38 -1.63 1.61; O 142: 0.21 -0.93 -3.20; O 164: 2.83 -0.39 -1.75; O 125: -3.11 1.15 0.57; Ga 25: -1.59 -1.21 -2.78; O 156: 1.17 0.25 3.25; Zn 58: 3.43 -0.69 0.08; O 105: -1.06 2.34 2.57; Zn 60: -1.53 2.01 -2.73; Zn 63: 0.78 3.36 -1.64; O 119: -2.66 0.29 -2.93; Zn 57: 0.67 2.08 3.33", "nuclei": [{"nucleus": "¹⁷O of atom 117", "is": "the most changed O within 4 Å", "neighbours_(and_how_many_O_each_metal_has)": "Ga at 1.84 Å (4 O), Zn at 1.90 Å (3 O), Zn at 2.13 Å (4 O), In at 2.37 Å (6 O)", "from_the_defect_Å": 3.01, "in_the_perfect_film": "Ga at 1.83 Å (4 O), Zn at 2.03 Å (4 O), Zn at 2.06 Å (4 O), In at 2.30 Å (6 O)", "moved_from_there_Å": 0.06, "in_the_perfect_film_in_r²SCAN": {"C_Q_MHz": -3.21, "η": 0.42}, "C_Q_MHz": {"r²SCAN": -3.88, "LAK": -3.63, "HSE06": -4.01}, "η": {"r²SCAN": 0.69, "LAK": 0.73, "HSE06": 0.67}}, {"nucleus": "⁶⁷Zn of atom 71", "is": "the most changed metal within 4 Å", "neighbours": "O at 1.90, 1.90 and 1.96 Å; nearest metal Zn at 2.74 Å", "from_the_defect_Å": 2.41, "in_the_perfect_film": "O at 1.94, 1.99, 2.01 and 2.03 Å; nearest metal Zn at 2.86 Å", "moved_from_there_Å": 0.47, "in_the_perfect_film_in_r²SCAN": {"C_Q_MHz": -13.9, "η": 0.55}, "C_Q_MHz": {"r²SCAN": 49.2, "LAK": 49.9, "HSE06": 49.9}, "η": {"r²SCAN": 0.43, "LAK": 0.41, "HSE06": 0.48}}], "other_atoms_within_4_Å": {"columns": "the atom (and its neighbours), its distance from the defect in Å, C_Q in MHz in the perfect film in r²SCAN, the same here in r²SCAN, LAK and HSE06, and η here in r²SCAN", "rows": ["O 152 (GaZn2) 2.76 3.77 -4.86 -4.52 -5.08 0.68", "O 100 (InGa2) 2.80 6.07 5.61 5.18 5.86 0.34", "In 11 (5 O) 2.92 101 448 441 475 0.32", "O 111 (InZn2) 3.05 4.48 4.40 3.99 4.56 0.77", "Ga 44 (4 O) 3.24 12.8 -28.6 -28.6 -29.8 0.87", "Ga 29 (4 O) 3.27 25.3 23.3 23.5 24.1 0.36", "O 151 (InZn3) 3.30 -2.62 -2.13 -1.93 -2.29 0.79", "O 142 (Ga3) 3.34 5.74 5.57 5.11 5.81 0.78", "O 164 (Ga2Zn) 3.35 5.95 6.56 6.09 6.75 0.29", "O 125 (In2GaZn) 3.37 -2.84 3.34 3.06 3.52 0.78", "Ga 25 (4 O) 3.43 -10.5 -13.5 -13.4 -14.1 0.30", "O 156 (Zn3, was GaZn3) 3.46 -2.01 2.89 2.76 2.93 0.99", "Zn 58 (4 O) 3.50 18.3 -17.3 -17.5 -18.1 0.71", "O 105 (In2Zn) 3.63 5.34 4.94 4.55 5.15 0.23", "Zn 60 (4 O) 3.72 -12.8 -12.5 -12.7 -13.0 0.90", "Zn 63 (4 O) 3.82 26.3 25.0 25.0 25.6 0.79", "O 119 (InGaZn2) 3.97 -2.80 -2.25 -2.10 -2.39 0.09", "Zn 57 (4 O) 3.99 38.0 37.1 37.9 37.7 0.37"]}, "run_times": ["r²SCAN ground state, with core levels and field gradients, in VASP, 2 runs (167 to 168 atoms): 504 to 782 s each on 16 vCPUs (AMD EPYC, Intel Xeon).", "LAK ground state, with core levels and field gradients, in VASP (167 atoms): 910 s on 16 vCPUs (AMD EPYC).", "HSE06 ground state, with core levels and field gradients, in VASP (167 atoms): 3,124 s on 16 vCPUs (Intel Xeon)."]}